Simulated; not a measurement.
{"formula": "GdOCl", "space_group": "P4/nmm", "property": "magnetic ground state among collinear orders", "method": {"name": "r²SCAN", "program": "dft", "known_error": "On compounds whose moments are Gd's in our tests, it told rightly whether a magnet has a net moment or is an antiferromagnet in 74 of 88, and gave a net moment to 14 of the 68 antiferromagnets. Its competing phases and elements may have used one too. Put on one zero, their energies agreed within 0.13 meV per atom in nine of ten, but about one magnetic run in fifty ended in another state."}, "notes": ["The moments are spins alone, and a site's is that within a sphere whose radius is about 0.4 of its atom's shortest bond.", "The gap in r²SCAN is typically 20 to 30% too narrow, by our tests."], "caution": "Some of these results are doubtful; see the notes after them.", "structure": {"origin_choice": 2, "cell": {"a": 3.935, "c": 6.759}, "sites": [["Gd", "2c", 0.25, 0.25, 0.1703], ["O", "2a", 0.75, 0.25, 0], ["Cl", "2c", 0.25, 0.25, 0.6303]], "relaxed_in": "r²SCAN", "starting_structure": "a calculated one from the Materials Project"}, "values": {"magnetic_order": "antiferromagnetic", "kind_of_order_is_decided_in_this_method": true, "net_moment_μB_per_formula_unit": 0.0, "site_moments_μB": {"Gd": [6.86, -6.86]}, "list_of_orders": [{"order": "the ground state's order (spins opposed in all of the Gd–Gd pairs at 3.61 Å and none at 5.25 Å)", "energy_meV_per_magnetic_atom": -4.4}, {"order": "spins opposed in all of the Gd–Gd pairs at 3.61 Å and all at 5.25 Å", "energy_meV_per_magnetic_atom": -4.2}, {"order": "spins opposed in half of the Gd–Gd pairs at 3.61 Å, half at 5.25 Å and none at 6.76 Å", "energy_meV_per_magnetic_atom": -3.3}, {"order": "spins opposed in half of the Gd–Gd pairs at 3.61 Å, half at 5.25 Å and all at 6.76 Å", "energy_meV_per_magnetic_atom": -3.2}, {"order": "parallel spins", "energy_meV_per_magnetic_atom": 0}]}, "ground_state": {"method": "r²SCAN", "program": "dft", "energy_above_hull_meV_per_atom": 0}, "notes_on_the_results": {"notes": ["By their coarse meshes of k-points, the list's energies can be several meV off.", "Spins are opposed in all of the Gd–Gd pairs at 3.61 Å and in none at 3.94 Å. The spins form (001) layers 2.3 to 4.5 Å apart, two up and two down.", "This is the lowest state found from eight collinear starts. The list's distances and energies, per Gd, are from rougher runs with fewer k-points, on the structure relaxed from parallel spins. With the full k-points, and relaxed only where that promised a gain, this state lies 4.4 meV per Gd below parallel spins. Relaxing this order promised next to no gain, so its structure is the one to which the parallel start relaxed. The list leaves out further states, from +0.3 up."]}}